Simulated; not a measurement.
{"formula": "RbLiIrCl6", "space_group": "P312", "property": "magnetic ground state among collinear orders", "method": {"name": "r²SCAN+rVV10", "program": "The DFT code, and the DFT code for spin–orbit coupling, in r²SCAN's locally collinear form", "known_error": "On insulators without a U in our tests, it told rightly whether a magnet has a net moment or is an antiferromagnet in 124 of 135, missed measured ordered moments by 0.4 μB on average, and gave an order to 9 of 22 that really have none. Its competing phases and elements may have used any of our builds. Put on one zero, their energies agreed within 0.13 meV per atom in nine of ten, but about one magnetic run in fifty ended in another state."}, "notes": ["The moments are spins alone, and a site's is that within a sphere whose radius is about 0.4 of its atom's shortest bond. That holds only a third to three quarters of a 4d or 5d ion's spin.", "The values with spin–orbit coupling rest on a further run, with no atom moved and the spins started along c. All the others leave it out.", "The ground state's two gaps alone don't show whether spin–orbit coupling has inverted the bands.", "Without a U, the gap in r²SCAN+rVV10 of a compound with moments on an open d shell can be several times too narrow.", "The magnetic orders were compared without spin–orbit coupling, which is strong on Ir, and can change which is lowest."], "caution": "Some of these results are doubtful; see the notes after them.", "structure": {"cell": {"a": 6.262, "c": 7.297}, "sites": [["Rb", "1a", 0, 0, 0], ["Li", "1d", "1/3", "2/3", 0.5], ["Ir", "1f", "2/3", "1/3", 0.5], ["Cl", "6l", 0.3732, 0.022, 0.685]], "relaxed_in": "r²SCAN+rVV10", "starting_structure": "a calculated one from the Alexandria database"}, "values": {"magnetic_order": "ferromagnetic", "kind_of_order_is_decided_in_this_method": false, "net_moment_μB_per_formula_unit": 1.0, "magnetisation_T": 0.047, "site_moments_μB": {"Ir": 0.53, "Cl": [0.08, 0.04, 0.01]}, "with_spin_orbit": {"sizes_of_spin_moments_μB": {"Ir": 0.05}, "net_spin_moment_μB_per_formula_unit": 0.1}, "without_it_on_the_same_k_points": {"sizes_of_spin_moments_μB": {"Ir": 0.53}, "net_spin_moment_μB_per_formula_unit": 1.0}, "list_of_orders_from_another_structure_or_filling": [{"order": "spins opposed in none of the Ir–Ir pairs at 6.24 Å and all at 7.30 Å", "energy_meV_per_magnetic_atom": -0.2}, {"order": "parallel spins", "energy_meV_per_magnetic_atom": 0}, {"order": "spins opposed in half of the Ir–Ir pairs at 6.24 Å and none at 7.30 Å", "energy_meV_per_magnetic_atom": 3.3}, {"order": "spins opposed in all of the Ir–Ir pairs at 6.24 Å and all at 7.30 Å", "energy_meV_per_magnetic_atom": 5.9}]}, "ground_state": {"method": "r²SCAN+rVV10", "program": "The DFT code, and the DFT code for spin–orbit coupling, in r²SCAN's locally collinear form", "energy_above_hull_meV_per_atom": 63}, "notes_on_the_results": {"notes": ["By their coarse meshes of k-points, the list's energies can be several meV off.", "The runs in the list of orders had another structure, spin state or filling of the orbitals than the ground state, so their energies don't measure the coupling of its spins.", "The magnetic order is undecided, since the lowest states are too close to rank with confidence. One of them has opposed spins and no net moment, and the values are for another.", "No state is clearly lower than this one, of those found from 13 collinear starts. The list's distances and energies, per Ir, are from rougher runs with fewer k-points, on one structure close to the final one. With the two compared states relaxed and with the full k-points, the best other state lies 0.2 meV per Ir lower. That is so slight that parallel spins are shown by convention. The list leaves out further states, from +6.2 up.", "Parallel spins gain 35 meV per Ir on leaving the crystal's symmetry, under which the electrons share a degenerate level's orbitals equally. That comes from filling some of those orbitals rather than others, together with the distortion, and mostly from the filling if the atoms hardly move.", "A distortion to a lower symmetry strains the crystal by up to 1.1% and shifts atoms by up to 0.06 Å, which is averaged out in the structure that is given. Before that averaging, Ir has 6 Cl (2 at 2.30, 2 at 2.33 and 2 at 2.35 Å).", "The two runs' gaps are 0.45 eV with the coupling and 0.17 eV without it. The gap with the coupling is given as it stands, so its difference from the ground state's own gap includes the change of PAW data. The spins' common axis was held where it started, and another may be lower in energy.", "With spin–orbit coupling, Ir's spin density can point many ways within each atom, and r²SCAN has no unique form for that. The run with it takes the locally collinear form, which follows the spin's direction at each point. The gap and Ir's spin can depend strongly on that choice, and on the code. The projected form, which is the DFT code's default and takes only the spin along one axis, tends to give narrower gaps, and the multicollinear form wider ones. None is known to be the most accurate.", "The integral of the spin density's size, whatever its direction, is 1.07 μB per formula unit with the coupling and 1.09 without it."]}}